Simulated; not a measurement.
{"formula": "Y2Se3", "space_group": "P2_1/m", "property": "effective masses", "method": {"name": "r²SCAN+rVV10 without spin–orbit coupling or phonons, as the bare bands' conductivity masses, averaged over each edge's carriers at 300 K", "program": "The DFT code and BoltzTraP2 26.3.1", "known_error": "In our tests against HSE06 with spin–orbit coupling, r²SCAN's mean masses were 8% off for the electrons of 12 semiconductors and 13% off for the holes of nine, which were mostly too light."}, "notes": ["A carrier's mass is the harmonic mean over directions.", "The distance to the next band is the least at one k-point, among the states within 0.1 eV of the edge.", "The remaining notes are on the crystal's structure and ground state.", "The gap in r²SCAN+rVV10 is typically 20 to 30% too narrow, by our tests."], "caution": "The crystal's structure or ground state is in some doubt; see the notes after the results.", "values": {"electron_mass_mₑ": 0.79, "electron_masses_by_direction_mₑ": {"along b": 0.33, "at 13° from a": 1.5, "at 13° from the normal to the ab plane": 6.8}, "electron_density_of_states_mass_mₑ": 1.7, "effective_density_of_conduction_states_at_300_K_per_cm3": 5.4e+19, "conduction_bottom_at": "Γ", "distance_to_the_next_conduction_band_eV": 0.47, "hole_mass_mₑ": 1.1, "hole_masses_by_direction_mₑ": {"at 11° from [10−1]": 0.5, "at 9° from [101]": 2.7, "along b": 2.9}, "hole_density_of_states_mass_mₑ": 2.5, "effective_density_of_valence_states_at_300_K_per_cm3": 1e+20, "valence_top_at": "Γ", "distance_to_the_next_valence_band_eV": 0.09}, "structure": {"cell": {"a": 7.103, "b": 4.117, "c": 10.027, "beta": 99.83}, "sites": [["Y", "2e", 0.1537, 0.25, 0.142], ["Y", "2e", 0.2672, 0.25, 0.5312], ["Se", "2e", 0.5161, 0.25, 0.3311], ["Se", "2e", 0.7693, 0.25, 0.0212], ["Se", "2e", 0.9324, 0.25, 0.651]], "relaxed_in": "r²SCAN+rVV10", "starting_structure": "a calculated one from the Alexandria database"}, "ground_state": {"method": "r²SCAN+rVV10", "program": "dft", "energy_above_hull_meV_per_atom": 60, "magnetic_order": "none"}, "notes_on_the_results": {"notes": ["The remaining notes are on the crystal's structure and ground state.", "The crystal lies 60 meV per atom above another structure of this formula, one from the Materials Project in space group Fddd."]}, "run_times": {"this_property": ["r²SCAN+rVV10 single point with band energies, 6 runs (10 atoms, 36 k-points): from 9 s (bands at 162 k-points) to 36 s (bands at 264 k-points) on 16 vCPUs (Intel Xeon), summing to 2.0 min.", "r²SCAN+rVV10 single point with band energies (10 atoms, 36 k-points, bands at 2 k-points): 18 s on 4 vCPUs (Intel Xeon).", "BoltzTraP2, band interpolation and Boltzmann transport (10 atoms, 6 bands, 740 irreducible k-points): 42 s on 4 vCPUs (AMD EPYC).", "Together these used 36 vCPU-minutes."]}}